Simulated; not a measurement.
{"formula": "PtAuSn4", "space_group": "P4/mmm", "property": "electric field gradients and quadrupole couplings", "method": {"name": "r²SCAN", "program": "dft", "known_error": "These runs use's own PAW data, which differ from the ground state's."}, "notes": ["The gradients are for atoms at rest. Vzz is the tensor's principal value of largest size. A coupling is the size of eQVzz/h, for the isotope's tabulated quadrupole moment Q (Stone, IAEA, INDC(NDS)-0833, 2021).", "Spin–orbit coupling is left out, which can move the gradients at and beside Pt, Au and Sn. In our tests it moved some heavy elements' by next to nothing, and Bi's in Bi₂Se₃ by over half.", "The remaining notes are on the crystal's structure and ground state.", "r²SCAN puts grey tin, the reference for Sn, about 0.1 eV per atom too far below white tin, the metal (against the real difference in Mehl et al., arXiv:2010.07168). So a metal's formation energy can be about 0.1 eV too high for each Sn atom, as our fit to measured intermetallics also finds, with a wide scatter. That changes its energy above the hull only where elemental Sn is a competing phase."], "caution": "Some of these results are doubtful; see the notes after them.", "structure": {"cell": {"a": 4.651, "c": 6.663}, "sites": [["Pt", "1a", 0, 0, 0], ["Au", "1d", 0.5, 0.5, 0.5], ["Sn", "4i", 0, 0.5, 0.2416]], "relaxed_in": "r²SCAN", "starting_structure": "a calculated one from the Alexandria database"}, "values": {"sites": {"Pt": {"Vzz_1e21_V_per_m2": null}, "Au": {"Vzz_1e21_V_per_m2": -1.49, "asymmetry": 0.0, "Vzz_axis": "along c", "isotope": "197Au", "quadrupole_coupling_size_MHz": 19.7, "highest_NQR_line_MHz": 9.84}, "Sn": {"Vzz_1e21_V_per_m2": 5.23, "asymmetry": 0.83}}}, "ground_state": {"method": "r²SCAN", "program": "dft", "energy_above_hull_meV_per_atom": 42, "magnetic_order": "none"}, "notes_on_the_results": {"notes": ["In 10²¹ V/m², Vzz comes out as +0.64 (asymmetry 0.00) at Pt. That isn't given as a value, since it changes much with the k-points.", "By Löwdin's projections in the DFT code, Au's d orbitals hold 9.59 electrons, and dxy + dx²−y² − (dxz + dyz)/2 − dz² is +0.02, with z along the axis of Vzz. These counts move charge from anions to cations, so they compare only between sites with like neighbours, and to about 0.03 electron. A positive imbalance makes Vzz more positive, but uneven p orbitals, which aren't counted, often outweigh it.", "The gradient at Au is less sure than the known error says. Those of linear gold(I) were 11 to 38% too small, and those of square-planar gold(III) up to 1.9 mm/s off, most of all where the measured one is near zero.", "At Sn, a coarser mesh of k-points may change the gradient by up to a quarter, or by 0.04 × 10²¹ V/m² where it is small.", "Where the asymmetry is near 1, Vzz's sign and axis say little."]}, "run_times": {"this_property": ["r²SCAN single point with electric field gradients (6 atoms, 2,704 k-points): 72 s on 4 vCPUs (Intel Xeon).", "r²SCAN single point with electric field gradients on a coarser k-mesh as a check (6 atoms, 1,280 k-points): 25 s on 4 vCPUs (Intel Xeon).", "r²SCAN single point (6 atoms, 640 k-points): 17 s on 4 vCPUs (AMD EPYC).", "Together these used 7.6 vCPU-minutes."]}}